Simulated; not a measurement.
{"formula": "CaYCu", "space_group": "I4mm", "property": "relaxed structure and formation energy", "method": {"name": "r²SCAN", "program": "dft", "known_error": "On alloys and other crystals with few anions or none in our tests, it missed measured formation enthalpies by 0.05 eV per atom and volumes by 1.5% on average. Its competing phases and elements may have used any of our builds. Put on one zero, their energies agreed within 0.13 meV per atom in nine of ten, but about one magnetic run in fifty ended in another state."}, "notes": ["A learned potential took the relaxation's first steps, and DFT finished it. No distortion of lower symmetry was looked for, except any that an order of spins or orbitals brings, so the crystal may be unstable against one.", "The hull is built from a list of measured and predicted phases of these elements, in the same method. Most of those were relaxed by a learned potential and then loosely by DFT, which in a few left the potential's cell as it was.", "In our tests the cohesive energies of 22 transition metals missed by 0.4 eV per atom on average, and a compound carries its elements' errors in proportion.", "The states at the Fermi level are averaged over about 0.1 eV.", "The formation energy is relative to fcc Ca, hcp Y (ferromagnetic in r²SCAN, unlike the real metal; the moments lower that metal by about 40 meV per Y atom) and fcc Cu.", "Our list of phases has no other structure of this formula, so none was compared."], "caution": "Some of these results are doubtful; see the notes after them.", "values": {"formation_energy_eV_per_atom": -0.055, "energy_above_hull_meV_per_atom": 107, "cohesive_energy_eV_per_atom": 3.42, "band_gap_eV": 0.0, "states_at_fermi_level_per_eV_per_atom": 0.73, "unenhanced_sommerfeld_coefficient_mJ_per_K2_per_mol_of_atoms": 1.71, "density_g_per_cm3": 3.96, "volume_Å3_per_atom": 26.89, "magnetic_order": "ferromagnetic", "kind_of_order_is_decided_in_this_method": false, "net_moment_μB_per_formula_unit": 0.41, "dimensions_of_bonding": 3, "is_polar": true, "nearest_neighbours_Å": {"Y–Cu": 2.9, "Ca–Cu": 3.15}, "neighbours": {"Ca": "4 Cu at 3.15 Å, 5 Y (1 at 3.40 and 4 at 3.96 Å) and 4 Ca at 3.53 Å", "Y": "4 Cu at 2.90 Å, 5 Ca (1 at 3.40 and 4 at 3.96 Å) and 4 Y at 3.53 Å", "Cu": "4 Y at 2.90 Å and 4 Ca at 3.15 Å"}, "shortest_distances_of_other_pairs_Å": {"Cu–Cu": 3.53}, "lowest_mixture_of_other_formulas": [{"formula": "YCu", "space_group": "Pnma", "share_of_atoms": 0.667, "formation_energy_eV_per_atom": -0.242, "structure_is_from": "the Materials Project"}, {"formula": "Ca", "share_of_atoms": 0.333}], "energy_above_that_mixture_meV_per_atom": 107}, "structure": {"cell": {"a": 3.529, "c": 12.957}, "sites": [["Ca", "2a", 0, 0, 0], ["Y", "2a", 0, 0, 0.2623], ["Cu", "2a", 0, 0, 0.648]], "relaxed_in": "r²SCAN", "before_relaxation": {"source": "a calculated one from the Alexandria database", "space_group": "I4mm", "cell": {"a": 3.53, "c": 12.902}, "sites": [["Ca", "2a", 0, 0, 0], ["Y", "2a", 0, 0, 0.2686], ["Cu", "2a", 0, 0, 0.6496]]}}, "notes_on_the_results": {"notes": ["The magnetic order is undecided, since the lowest states are too close to rank with confidence. DFT often gives a metal weak moments that the real one lacks, so this one's may not be real."]}, "run_times": {"relaxation_and_ground_state": ["The learned potential PET-MAD, first guess at the structure, which DFT may not use (3 atoms): 13 s on 4 vCPUs (Intel Xeon).", "r²SCAN single point, 8 runs: from 5 s (3 atoms, 147 k-points, spin-polarised) to 2.0 min (6 atoms, 288 k-points, spin-polarised, light settings) on 4 vCPUs, summing to 4.6 min.", "r²SCAN relaxation (3 atoms, 512 k-points, 5 steps): 23 s on 4 vCPUs (Intel Xeon).", "r²SCAN relaxation, 2 runs (3 atoms, 2,700 k-points): 16 s (4 steps) and 35 s (spin-polarised, 6 steps) on 16 vCPUs (Intel Xeon).", "r²SCAN single point with band energies (3 atoms, 2,700 k-points, bands at 255 k-points, spin-polarised): 38 s on 16 vCPUs (Intel Xeon).", "Together these used 45 vCPU-minutes."]}}